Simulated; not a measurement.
{"formula": "TlCaBr3", "space_group": "Cmcm", "property": "Bader charges", "method": {"name": "r²SCAN+rVV10, with Bader's analysis of the density", "program": "our DFT code", "known_error": "In our tests on over 100 crystals, our DFT code's and VASP's mean charges of an element differed by 0.01 e in the median, and by about 0.3 e at most, in perchlorates, where our DFT code's match a calculation with all the electrons."}, "notes": ["A Bader charge is not an oxidation state: in a salt it's usually smaller, and in an alloy it also counts how the atoms share the space.", "Our own script averages the atoms' charges, and gives any maximum of the density on a bond between two like atoms of a non-metal or metalloid to those atoms.", "The values leave out spin–orbit coupling.", "The remaining notes are on the crystal's structure and ground state.", "Without spin–orbit coupling, the gap in r²SCAN+rVV10 of a halide of Tl or Pb is typically about 10% too narrow.", "With spin–orbit coupling a gap in r²SCAN+rVV10 is usually too narrow, so it needn't be nearer the real one than the gap without."], "structure": {"cell": {"a": 4.227, "b": 13.88, "c": 10.816}, "sites": [["Tl", "4c", 0, 0.2557, 0.25], ["Ca", "4a", 0, 0, 0], ["Br", "4c", 0, 0.9342, 0.25], ["Br", "8f", 0, 0.3628, 0.5492]], "relaxed_in": "r²SCAN+rVV10", "starting_structure": "a calculated one from the Materials Project"}, "values": {"mean_charges_e": {"Tl": 0.71, "Ca": 1.56, "Br": -0.76}, "mean_basin_volumes_Å3": {"Tl": 30.8, "Ca": 13.6, "Br": 38.1}}, "ground_state": {"method": "r²SCAN+rVV10", "program": "our DFT code", "energy_above_hull_meV_per_atom": 0, "magnetic_order": "none"}, "run_times": {"this_property": ["Our DFT code, r²SCAN+rVV10 single point with Bader charges (10 atoms, 144 k-points): 39 s on 4 vCPUs (Intel Xeon)."]}}